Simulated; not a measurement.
{"material": "amorphous Hf₄₃Ta₃₀Lu₂₇ oxide", "nominal_atomic_percent": {"Hf": 14.26, "Lu": 8.96, "O": 66.83, "Ta": 9.95}, "how_its_cells_were_made": "The learned potential PET-MAD-S 1.6 cooled 6 melts of about 99 atoms (starting temperature 4400 to 4500 K) at 96 to 99 K/ps, with its pressure corrected to DFT's, to 45% of their starting temperature, and then to 300 K in a few ps. VASP, in r²SCAN+rVV10 without spin, then relaxed each glass's atoms and volume at 0 K. Springs kept the hot anions from pairing. So fast a quench leaves more disorder than a real glass has, and the composition may really crystallise or unmix.", "cell": "Number 4 of 6. One cell's values scatter about the glass's.", "atoms_in_the_cell": {"Hf": 14, "Lu": 9, "O": 64, "Ta": 9}, "structure": {"method": "A learned potential's quench, last relaxed in r²SCAN+rVV10 by our DFT code.", "cubic_cell_side_angstrom": 10.727, "positions_angstrom": {"Hf": [[1.8, 2.9, 7.68], [5.05, 1.93, 9.19], [0.32, 4.11, 5.04], [1.7, 8.82, 6.33], [9.72, 2.3, 10.04], [7.34, 7.63, 2.12], [4.34, 10.72, 6.44], [7.43, 0.92, 7.28], [7.31, 6.85, 9.36], [7.43, 10.08, 10.51], [4.55, 10.54, 1.18], [2.54, 2.59, 0.97], [4.45, 8.35, 8.74], [7.74, 3.95, 7.06]], "Lu": [[6.23, 4.4, 1.37], [2.36, 7.99, 0.7], [3.87, 7.91, 3.83], [10.2, 5.91, 7.91], [2.04, 0.06, 9.2], [4.09, 5.16, 9.21], [7.57, 9.55, 4.66], [10.28, 0.86, 4.56], [0.06, 7.59, 3.89]], "O": [[8.63, 8.65, 0.75], [0.99, 6.52, 9.74], [3.27, 1.2, 5.19], [1.92, 7.21, 5.12], [2.47, 4.75, 1.01], [0.76, 2.32, 5.94], [2.42, 4.79, 4.61], [10.52, 7.62, 6.55], [3.7, 9.56, 10.25], [0.71, 1.7, 8.85], [10.01, 2.98, 3.64], [4.36, 3.34, 1.96], [6.18, 7.92, 4.13], [3.05, 0.9, 2.11], [2.93, 7.12, 7.6], [2.26, 3.06, 3.05], [10.68, 0.17, 2.56], [7.86, 8.08, 6.33], [8.77, 8.32, 3.37], [1.2, 4.87, 6.88], [8.91, 10.52, 6.14], [1.04, 9.78, 0.05], [0.43, 9.73, 7.86], [6.07, 0.84, 10.67], [2.47, 6.69, 2.61], [10.38, 5.3, 1.2], [0.52, 9.64, 4.96], [5.28, 8.68, 6.8], [5.69, 6.54, 8.12], [6.2, 0.36, 5.55], [8.24, 10.21, 8.55], [3.49, 1.35, 10.44], [6.35, 8.65, 9.52], [6.81, 6.38, 0.46], [8.16, 5.24, 8.54], [9.08, 7.71, 8.79], [3.36, 1.58, 7.84], [8.65, 3.45, 0.69], [7.91, 5.66, 2.57], [9.21, 0.43, 0.13], [10.34, 5.49, 3.73], [3.65, 4.32, 7.25], [10.48, 4.14, 9.2], [3.84, 6.99, 10.16], [5.36, 3.77, 10.13], [6.3, 9.35, 1.48], [6.22, 2.68, 7.68], [4.49, 6.38, 5.36], [6.87, 5.37, 5.98], [3.65, 9.01, 2.08], [8.6, 2.25, 8.35], [0.6, 2.77, 0.61], [8.18, 0.58, 3.64], [3.07, 9.68, 7.73], [4.93, 5.75, 2.64], [7.89, 2.34, 5.66], [7.41, 3.23, 2.86], [0.43, 8.17, 1.9], [5.42, 0.89, 2.98], [5.65, 0.25, 8.12], [2.38, 3.81, 9.52], [9.53, 4.53, 6.31], [3.36, 9.4, 5.22], [5.23, 2.94, 4.51]], "Ta": [[3.23, 4.97, 2.79], [6.19, 7.11, 6.04], [10.31, 9.74, 1.23], [0.85, 4.88, 10.55], [2.91, 5.77, 6.27], [6.86, 1.92, 4.06], [3.83, 1.96, 3.62], [9.45, 9.05, 7.42], [9.23, 4.3, 2.4]]}}, "density": {"method": "The volume that VASP's r²SCAN+rVV10 gave after the learned potential's quench.", "known_error": "It was 4% from the measured density (root mean square) in 45 oxide glasses and dense films.", "g_per_cm3": 9.05}, "thermal_conductivity": {"method": "Calculated by the harmonic theory of Allen and Feldman, in r²SCAN+rVV10 without spin, by our plane-wave PAW DFT code. That relaxed the cell's atoms again at its volume, to 0.003 eV/Å, and found its force constants by perturbation theory, at 500 eV and Γ. They were interpolated to 4×4×4 wavevectors, with the long-ranged forces of the Born charges. A mode's diffusivity sums its couplings to the others by the heat flux, and we gave that sum's delta function a Gaussian's standard deviation of 1.2 meV, which is four spacings of the lower half of the modes. The modes have Bose–Einstein statistics, and the structure is frozen at every temperature. Anharmonicity, the long free paths of sound waves, any electrons' heat and a film's interfaces are left out.", "known_error": "It usually reads low, and it failed its check on films. For about 55 bulk oxide glasses at room temperature, it gave a median 0.8 of the measured value, and 0.65 to 1.1 for eight in ten. About a quarter of those were measured as diffusivities, which we multiplied by our own heat capacities. For 19 oxide and nitride films the median was 0.8 too, but that range was 0.5 to 1.6, and it predicted the changes between one laboratory's films no better than assuming none. In–Zn and In–Ga–Zn oxides read 0.45 to 0.75, and no oxide of Hf or Zr could be checked. Other temperatures are nearly unchecked, and the cold values can be much lower still, as Si₃N₄'s was at 100 K.", "at_300_k_w_per_m_k": 0.76, "along_x_y_and_z_at_300_k_w_per_m_k": [0.743, 0.771, 0.766], "by_temperature_w_per_m_k": {"100 K": 0.376, "150 K": 0.516, "200 K": 0.624, "250 K": 0.703, "300 K": 0.76, "400 K": 0.832, "500 K": 0.872, "600 K": 0.896}}, "dielectric_response": {"method": "Perturbation theory in r²SCAN+rVV10 by our DFT code, on a shifted 2×2×2 mesh, with the ions' part from the harmonic modes at Γ. One soft mode can dominate that part in a cell.", "known_error": "These weren't themselves checked against measurements. In 356 oxide cells both constants were a median 2% above those of a method in VASP, whose static constant erred by about 25% against measured oxides. That one was 1.6 to 1.8 times too high for five of nine films with much La or Zr, and only 0.4 to 0.6 of the four highest measured constants, those of Nb₂O₅, SrTa₂O₆, LaLuO₃ and a bismuth borate.", "electronic_dielectric_constant": 4.26, "static_dielectric_constant": 19.5, "mean_born_charges_e": {"Hf": 5.07, "Lu": 3.83, "O": -2.45, "Ta": 5.71}}, "run_times": ["r²SCAN+rVV10 relaxation, perturbation theory with a field and Allen–Feldman sums in our DFT code (96 atoms): 770 s on 16 vCPUs (AMD EPYC)."]}